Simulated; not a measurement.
{"material": "amorphous SiO₂/largely crystalline HfO₂ with an oxide layer of 50% Ac and 50% Zr", "family": "dipole layers between amorphous silica and largely crystalline hafnia", "design": {"dopant": "Zr", "codopant": "Ac", "share": 50}, "added_cations_1e14_per_cm2": {"Ac": 3.63, "Zr": 3.63}, "method": "Learned potentials made this structure. NEP89 quenched the two films, and PET-MAD relaxed them, and then, with every mass set to 25 u, melted the middle of the stack at 5000 K, held it at 3200 K for 4.5 ps, cooled it to 1400 K in 9 ps and then to 100 K, and relaxed it. r²SCAN at 500 eV (PAW, Γ point, dipole correction) then relaxed it for up to 12 steps, towards 0.12 eV/Å. Atoms tagged 0 stayed where the potentials put them, and those tagged 2 moved as one body. The undoped stacks' and crystalline oxides' values were calculated beforehand in the DFT code, with the same PAW files. A threshold shift is the vacuum step of a blank, which is the same stack with a layer of HfO₂, less this stack's.", "check_against_measurements": "This method missed its check: for six elements, differences between mean shifts were 0.32 V off, where 0.25 was allowed and predicting no change gives 0.44. That supports a large change's direction, and not its size. The other quantities are unchecked. No measured shift was compared for Ac. No measured shift was compared for Zr.", "limits": "There is no silicon channel, gate metal or fixed charge, and the layer was put at the interface by hand. The potentials have no explicit long-range electrostatics. PET-MAD's energies favour large dipoles more than r²SCAN's do, so it probably exaggerates differences between layers. The slab's free faces can set its gap. The melt's height is fixed by an assumed volume for each oxide, which the added thickness mostly repeats.", "note": "This is one small glass. Its step scatters from glass to glass by 0.6 to 1.2 V, depending on the layer, so only the mean of many is a prediction. A state's shares are as the DFT code divides it among the atoms, and another division would give other shares.", "zero_of_the_shifts": "The blank only adds HfO₂ to HfO₂, which should shift nothing, yet its vacuum step lies 0.26 ± 0.05 V from that of the stack with no layer, for an unknown cause. So the zero of these shifts is unsure by about that much, and those from the blank were mostly more negative than the measured ones.", "threshold_shift_of_all_cells_V": {"mean": -0.488, "standard_error": 0.071, "cells": 126, "mean_from_the_stack_with_no_layer": -0.225}, "r2SCAN": {"vacuum_step_hafnia_less_silica_eV": -1.177, "slab_gap_eV": 3.904, "highest_filled_state_shares": {"Si": 0.0, "O": 0.96, "Hf": 0.04, "Ac": 0.0, "Zr": 0.0}, "lowest_empty_state_shares": {"Si": 0.0, "O": 0.37, "Hf": 0.19, "Ac": 0.03, "Zr": 0.4}, "threshold_shift_V": -0.664, "largest_force_left_eV_per_angstrom": 0.047, "dopants": {"Ac": {"effective_coordination_number": 6.41, "oxygen_bond_angstrom": 2.583, "share_of_its_oxygens_on_Si": 0.54, "share_of_its_oxygens_on_Hf": 0.5}, "Zr": {"effective_coordination_number": 5.37, "oxygen_bond_angstrom": 2.092, "share_of_its_oxygens_on_Si": 0.26, "share_of_its_oxygens_on_Hf": 0.63}}, "Si_O_Si_bridges": 42, "oxygens_on_one_Si": 12, "O_O_bonds": 0}, "structure_from_the_learned_potentials": {"cell_angstrom": [10.5, 10.5, 30.0], "elements": "Si O O O O Si Si O O O Si O Si O O Si Si O Si Si O O O O O O O Si O O Si O O O O O O O Si O Si Si O O Si O Si O O O O Si O O O O Si O O O Si O O Si O O Si O O Si Si Si O O O O Hf O O Hf Hf O O O O O Hf O O O O O Hf O O O Hf O O O O O O Hf O O Hf Hf Hf O O O O O Hf O O Hf Hf Hf O O Hf O O Hf O O O O Hf Hf O O Hf O Hf O Hf Hf O Hf Hf O Ac O Zr O O O O O O O O O O Zr O Zr Ac O O Ac Ac Zr", "tags": "1111101001001000110101010100110100111100100110101001001000011110010110111121112112111211121211222122111121221212211111122222212121221122221222221111111111111111111111", "positions_angstrom": [[8.554, 5.95, 15.041], [5.919, 6.968, 11.639], [1.978, 8.314, 11.608], [0.55, 2.704, 13.167], [9.922, 8.051, 13.452], [1.683, 9.349, 6.101], [9.56, 6.048, 9.686], [3.358, 4.165, 8.697], [4.925, 0.256, 5.859], [7.452, 9.112, 12.075], [9.61, 0.079, 6.286], [5.833, 0.377, 8.326], [3.911, 1.636, 11.565], [0.012, 7.313, 8.978], [5.95, 8.423, 5.53], [5.747, 9.278, 8.596], [8.878, 2.975, 9.939], [5.541, 1.79, 11.442], [7.364, 8.308, 6.374], [6.297, 3.202, 11.746], [2.105, 6.207, 7.945], [3.453, 9.982, 15.094], [8.967, 1.576, 6.108], [9.06, 5.487, 13.556], [4.511, 8.769, 7.65], [5.518, 9.049, 10.185], [7.072, 8.589, 7.957], [4.584, 9.181, 6.056], [9.774, 1.943, 10.863], [3.277, 0.119, 11.706], [1.116, 0.447, 8.407], [6.689, 3.328, 13.304], [8.209, 4.13, 6.798], [3.106, 8.949, 5.378], [9.454, 6.553, 11.209], [5.58, 10.196, 18.877], [9.12, 1.212, 13.491], [7.591, 3.402, 10.818], [8.014, 2.541, 7.03], [8.266, 6.064, 8.698], [4.767, 5.934, 11.286], [0.682, 6.831, 7.573], [0.907, 7.991, 6.495], [0.684, 0.115, 12.291], [6.017, 8.609, 11.687], [1.533, 2.036, 8.392], [10.287, 1.512, 12.364], [8.243, 2.182, 8.602], [1.033, 6.223, 12.935], [2.145, 10.183, 7.413], [6.48, 2.259, 6.622], [1.842, 9.958, 11.34], [10.131, 0.107, 7.843], [10.202, 5.732, 6.917], [2.174, 6.178, 16.25], [7.892, 6.78, 6.204], [8.597, 5.654, 7.148], [3.987, 2.076, 7.432], [8.492, 9.428, 5.966], [1.654, 5.708, 10.521], [4.893, 9.875, 14.335], [4.001, 6.274, 9.892], [9.78, 4.366, 9.702], [5.31, 1.259, 7.063], [0.48, 10.253, 5.407], [3.383, 2.07, 10.108], [3.064, 2.584, 8.63], [1.361, 10.255, 9.845], [4.998, 8.982, 12.981], [2.675, 5.5, 9.265], [2.072, 6.7, 11.765], [9.892, 6.614, 12.751], [7.996, 4.716, 15.93], [4.882, 2.81, 19.604], [1.93, 9.222, 22.808], [9.175, 5.264, 18.48], [4.463, 10.163, 17.12], [5.231, 1.619, 16.766], [8.928, 9.222, 22.806], [1.304, 1.732, 17.584], [1.92, 10.24, 19.929], [3.68, 8.895, 24.621], [4.163, 5.456, 18.283], [5.772, 9.238, 15.602], [1.528, 2.312, 19.63], [1.925, 1.249, 22.606], [2.648, 6.992, 18.318], [0.127, 4.952, 20.998], [1.593, 5.208, 18.812], [5.429, 3.97, 22.806], [8.528, 10.25, 18.903], [8.93, 3.974, 22.81], [7.056, 8.794, 19.415], [8.86, 7.843, 19.9], [3.678, 1.203, 24.561], [0.178, 6.455, 24.571], [3.68, 10.334, 23.09], [2.369, 8.374, 19.724], [7.179, 6.454, 24.566], [1.93, 3.973, 22.805], [0.174, 10.484, 20.948], [7.117, 0.049, 20.947], [3.675, 0.163, 20.922], [5.305, 1.071, 20.433], [0.182, 3.644, 24.62], [3.937, 8.196, 17.332], [5.428, 7.749, 24.196], [0.178, 10.336, 23.091], [8.237, 3.557, 17.805], [7.178, 3.644, 24.622], [0.496, 4.244, 15.235], [0.178, 8.897, 24.62], [8.926, 1.25, 22.61], [3.633, 4.917, 20.914], [5.432, 5.221, 19.967], [5.937, 7.107, 19.477], [10.245, 3.128, 17.341], [8.947, 0.915, 20.441], [8.982, 5.953, 20.39], [8.928, 7.75, 24.197], [8.93, 6.501, 22.612], [3.68, 6.453, 24.568], [5.428, 2.498, 24.196], [5.426, 1.249, 22.61], [0.178, 1.203, 24.563], [1.833, 4.085, 20.425], [7.177, 8.895, 24.621], [0.556, 10.418, 18.331], [5.426, 6.497, 22.613], [0.726, 7.564, 17.759], [8.929, 2.498, 24.196], [1.928, 7.751, 24.2], [7.417, 7.069, 14.866], [7.257, 5.104, 20.898], [0.179, 5.088, 23.097], [5.43, 9.22, 22.804], [3.68, 5.087, 23.095], [7.18, 1.202, 24.567], [9.683, 8.887, 17.875], [7.179, 5.085, 23.094], [1.928, 6.501, 22.615], [1.929, 2.498, 24.192], [7.18, 10.336, 23.093], [3.679, 3.644, 24.62], [1.268, 8.335, 15.162], [8.024, 2.181, 16.059], [4.469, 3.363, 17.55], [6.413, 4.391, 18.222], [2.984, 0.527, 18.149], [5.26, 4.422, 11.39], [8.387, 2.525, 19.508], [9.826, 6.573, 15.858], [5.71, 0.78, 14.135], [5.027, 4.04, 15.673], [2.612, 3.152, 16.905], [9.858, 9.378, 16.008], [3.492, 6.141, 12.381], [9.957, 2.51, 15.041], [7.63, 8.258, 17.598], [0.443, 5.271, 17.006], [8.097, 9.498, 14.273], [0.776, 1.264, 15.7], [3.445, 2.53, 12.804], [2.615, 4.097, 14.225], [5.937, 6.69, 16.709], [6.28, 2.496, 15.046]]}, "structure_after_r2SCAN": {"cell_angstrom": [10.5, 10.5, 30.0], "elements": "Si O O O O Si Si O O O Si O Si O O Si Si O Si Si O O O O O O O Si O O Si O O O O O O O Si O Si Si O O Si O Si O O O O Si O O O O Si O O O Si O O Si O O Si O O Si Si Si O O O O Hf O O Hf Hf O O O O O Hf O O O O O Hf O O O Hf O O O O O O Hf O O Hf Hf Hf O O O O O Hf O O Hf Hf Hf O O Hf O O Hf O O O O Hf Hf O O Hf O Hf O Hf Hf O Hf Hf O Ac O Zr O O O O O O O O O O Zr O Zr Ac O O Ac Ac Zr", "tags": "1111101001001000110101010100110100111100100110101001001000011110010110111121112112111211121211222122111121221212211111122222212121221122221222221111111111111111111111", "positions_angstrom": [[8.288, 5.888, 14.92], [5.905, 6.904, 11.593], [1.953, 8.305, 11.613], [0.406, 2.658, 13.121], [9.769, 8.041, 13.416], [1.683, 9.349, 6.101], [9.561, 6.042, 9.672], [3.358, 4.165, 8.697], [4.925, 0.256, 5.859], [7.393, 9.076, 11.976], [9.61, 0.079, 6.286], [5.833, 0.377, 8.326], [3.909, 1.628, 11.56], [0.012, 7.313, 8.978], [5.95, 8.423, 5.53], [5.747, 9.278, 8.596], [8.874, 2.976, 9.927], [5.535, 1.768, 11.366], [7.364, 8.308, 6.374], [6.273, 3.185, 11.69], [2.105, 6.207, 7.945], [3.203, 9.924, 14.896], [8.967, 1.576, 6.108], [8.909, 5.477, 13.46], [4.511, 8.769, 7.65], [5.441, 9.009, 10.149], [7.072, 8.589, 7.957], [4.584, 9.181, 6.056], [9.761, 1.903, 10.794], [3.257, 0.115, 11.707], [1.116, 0.447, 8.407], [6.629, 3.283, 13.257], [8.209, 4.13, 6.798], [3.106, 8.949, 5.378], [9.409, 6.567, 11.168], [5.242, 10.016, 18.725], [8.978, 1.134, 13.357], [7.593, 3.413, 10.803], [8.014, 2.541, 7.03], [8.266, 6.064, 8.698], [4.725, 5.897, 11.273], [0.682, 6.831, 7.573], [0.907, 7.991, 6.495], [0.658, 0.099, 12.258], [5.966, 8.542, 11.624], [1.533, 2.036, 8.392], [10.202, 1.445, 12.305], [8.243, 2.182, 8.602], [0.942, 6.229, 12.91], [2.145, 10.183, 7.413], [6.48, 2.259, 6.622], [1.827, 9.949, 11.332], [10.131, 0.107, 7.843], [10.202, 5.732, 6.917], [1.869, 6.053, 16.149], [7.892, 6.78, 6.204], [8.597, 5.654, 7.148], [3.987, 2.076, 7.432], [8.492, 9.428, 5.966], [1.633, 5.7, 10.51], [4.673, 9.793, 14.208], [3.986, 6.282, 9.877], [9.784, 4.361, 9.689], [5.31, 1.259, 7.063], [0.48, 10.253, 5.407], [3.349, 2.068, 10.113], [3.064, 2.584, 8.63], [1.37, 10.235, 9.827], [4.913, 8.875, 12.89], [2.675, 5.5, 9.265], [2.024, 6.691, 11.767], [9.788, 6.61, 12.721], [7.731, 4.645, 15.812], [4.551, 2.6, 19.465], [1.571, 8.955, 22.658], [8.843, 5.118, 18.37], [4.157, 10.044, 16.982], [4.919, 1.493, 16.614], [8.57, 8.955, 22.656], [0.958, 1.604, 17.463], [1.577, 10.092, 19.79], [3.322, 8.629, 24.471], [3.838, 5.301, 18.174], [5.488, 9.155, 15.513], [1.18, 2.151, 19.52], [1.567, 0.982, 22.456], [2.345, 6.856, 18.189], [-0.243, 4.74, 20.857], [1.266, 5.077, 18.686], [5.07, 3.703, 22.657], [8.177, 10.071, 18.749], [8.571, 3.707, 22.66], [6.722, 8.606, 19.263], [8.488, 7.663, 19.818], [3.32, 0.936, 24.411], [-0.18, 6.188, 24.421], [3.322, 10.068, 22.94], [2.08, 8.243, 19.594], [6.821, 6.187, 24.416], [1.572, 3.707, 22.655], [-0.186, 10.246, 20.812], [6.778, -0.167, 20.806], [3.342, -0.032, 20.783], [4.97, 0.86, 20.287], [-0.177, 3.377, 24.47], [3.549, 8.081, 17.115], [5.07, 7.482, 24.047], [-0.18, 10.07, 22.941], [7.92, 3.421, 17.677], [6.819, 3.377, 24.472], [0.151, 4.191, 15.142], [-0.18, 8.63, 24.47], [8.568, 0.983, 22.46], [3.296, 4.706, 20.781], [5.095, 5.066, 19.841], [5.584, 6.947, 19.358], [9.922, 3.01, 17.212], [8.613, 0.712, 20.276], [8.622, 5.772, 20.273], [8.57, 7.483, 24.047], [8.572, 6.234, 22.462], [3.322, 6.187, 24.419], [5.07, 2.231, 24.046], [5.068, 0.982, 22.46], [-0.18, 0.937, 24.413], [1.484, 3.937, 20.266], [6.819, 8.628, 24.471], [0.206, 10.299, 18.224], [5.068, 6.23, 22.463], [0.424, 7.437, 17.679], [8.571, 2.232, 24.046], [1.57, 7.484, 24.05], [7.118, 6.964, 14.7], [6.912, 4.88, 20.766], [-0.179, 4.822, 22.947], [5.072, 8.953, 22.654], [3.322, 4.82, 22.945], [6.821, 0.936, 24.417], [9.347, 8.714, 17.74], [6.821, 4.819, 22.945], [1.569, 6.234, 22.466], [1.571, 2.232, 24.042], [6.822, 10.07, 22.943], [3.32, 3.378, 24.47], [1.072, 8.31, 15.121], [7.702, 2.083, 15.925], [4.155, 3.207, 17.44], [6.093, 4.236, 18.113], [2.639, 0.368, 17.987], [5.222, 4.386, 11.316], [8.079, 2.337, 19.353], [9.499, 6.539, 15.806], [5.521, 0.676, 13.994], [4.724, 3.949, 15.581], [2.303, 3.007, 16.8], [9.579, 9.305, 15.934], [3.444, 6.108, 12.368], [9.658, 2.445, 14.932], [7.308, 8.074, 17.461], [0.1, 5.198, 16.897], [7.84, 9.447, 14.231], [0.462, 1.173, 15.581], [3.488, 2.521, 12.816], [2.337, 4.009, 14.202], [5.604, 6.509, 16.529], [5.971, 2.418, 14.906]]}, "run_times": ["melt and quench of 2 cells with the learned potential PET-MAD, 64 runs (166 atoms): 3,029 to 5,940 s each on 4 vCPUs (AMD EPYC, Intel Xeon).", "r²SCAN relaxation, 128 runs (166 atoms): 300 to 3,095 s each on 16 vCPUs (AMD EPYC, Intel Xeon).", "HSE06 single point, 4 runs (166 atoms): 790 to 1,558 s each on 16 vCPUs (AMD EPYC, Intel Xeon)."]}